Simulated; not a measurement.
{"title": "The binding of Ti–O pairs in Nb", "host": {"structure": "body-centred cubic", "space_group": "Im-3m (229)", "sites_in_the_supercell": 108, "its_shortest_side_Å": 14.0}, "method": "Plane-wave PAW DFT in VASP 6.6.1, at 0 K and with no zero-point energy, in one periodic supercell of the ideal crystal. The learned potential PET-MAD proposed starts, and r²SCAN relaxed them. PBEsol and RPBE are single points on those structures, scaled to each one's own volume, and might themselves prefer others. All three share r²SCAN's corrections for a denser k-mesh and for elastic images. Relaxations were at a fixed lattice, at 420 eV on a 2×2×2 Γ-centred mesh. The pairs' began shaken, and any symmetry that they nearly ended with was then made exact. The guests' values are from final single points at 500 eV, on a 3×3×3 Γ-centred mesh, with Gaussian smearing of 0.2 eV extrapolated to none. The denser mesh is 5×5×5 Γ-centred, with r²SCAN's density held, so VASP warns of its stress and forces, which aren't used. The potential relaxed 37 placings of the pair, and r²SCAN 3 of those: the nearest few, and the potential's lowest. So a lower form, or a bound one further apart, can have been missed. Sites are compared without the correction for images, with a replaced atom going to the bulk. Alone, Ti was first relaxed without spin, and then given a starting moment in the final point. No lone moment over 0.15 μB lasted, and the pairs ran without spin. A run with spin began with a few cycles of PBEsol+U, which aren't meant to converge, so that its moments started full. No value has a U.", "definitions": "A binding energy is the total energy of the two lone guests' cells, less that of the pair's cell and the perfect one, so it's positive where they attract. It's corrected for each cell's elastic energy with its periodic images, by point dipoles in an anisotropic continuum, from r²SCAN's stresses and stiffness in all three methods. Each guest is on the site that r²SCAN found lowest for it alone, of those listed as tried, and may shift in a pair. Only the lowest place of each sort is given, and another, such as a second kind of void, can lie within 0.03 eV. The host lacks only the atoms that the guests replace. No further vacancy, antisite or third guest takes part, and nothing precipitates, though any of those may lie far lower. Spins are collinear, with no spin–orbit coupling. A relaxation volume is that by which the free crystal would swell, and a moment is that in the atom's own sphere. A guest's neighbours are the host's atoms up to 0.35 Å beyond its nearest. A lone guest's offset of under 0.1 Å from its site may only be left from a shaken start.", "lab_check": "Pairs of a substitutional and an interstitial guest missed our mark against measurements. For O with Ti, V and Ta in Nb, r²SCAN binds too weakly by 0.19, 0.14 and 0.24 eV (27, 25 and 80%), so its mean error is 37% of their mean binding, where the mark was 30%. The signs and the order are right. Those measurements (Lauf and Altstetter, Acta Metall. 27, 1979) rest on a model of trapping in alloys of a few per cent. No other host, and no interstitial but O, was checked.", "known_errors": "The cell's size is probably the largest error. Going from 108 to 256 atoms moved r²SCAN's binding energy of the closest pair by 0.004 eV (2%) for Al–Al in Cu and 0.005 (10%) for Cu–Cu in Al, but by 0.08 (48%) for Ti–O in Al, whose greatest fell by 0.06 (60%). So one of under about 0.1 eV may be the cell's, even where the methods agree. Relaxing at the coarser settings can leave 0.02 eV, which is 20% of a weak binding of 0.1 eV. In five cases, denser meshes moved r²SCAN's by up to 0.024 eV (at most 14% of a case's largest), and the other two methods', with the shared correction, by up to 0.04 (at most 42%). In two, a higher cutoff with harder datasets moved them by up to 0.008 eV (5%). Those tests moved a lone guest's relaxation volume by up to 1.3 Å³ (20%). A harder search with the same potential, from another seed, found no lower pair in 6 of 6 cases. All these tests were in Al or Cu, but for one of the self-consistent mesh in Mo. Halving the smearing moves a binding energy by 0.005 eV on average (5% of a weak one), and by up to 0.025. No second code has repeated these values.", "host's_volume_per_atom_Å³": {"r²SCAN": 17.99, "PBEsol": 17.48, "RPBE": 18.41}, "lone_guests_in_r²SCAN": {"Ti": {"site": "in place of Nb", "neighbours_Å": "8 Nb at 2.87", "off_its_site_Å": 0.0, "Bader_charge": 0.97, "moment_μB": 0.0, "relaxation_volume_Å³": -1.0, "principal_elastic_dipoles_eV": [-1.1, -1.1, -1.1]}, "O": {"site": "between the sites", "other_sites_tried_eV_above_it": {"off-centre in a vacancy of Nb": 2.06}, "neighbours_Å": "2 Nb at 2.05, 4 Nb at 2.26", "Bader_charge": -1.38, "relaxation_volume_Å³": 6.9, "principal_elastic_dipoles_eV": [5.2, 5.2, 12.2]}}, "pairs": [{"distance_Å": 1.95, "binding_energy_eV": {"r²SCAN": 0.51, "PBEsol": 0.541, "RPBE": 0.478}, "of_which_the_corrections_eV": {"for_images": -0.011, "to_the_densest_mesh": -0.008}, "r²SCAN": {"shared_neighbours": 4, "change_in_relaxation_volume_Å³": -1.4, "host's_largest_move_Å": 0.37, "Ti": {"neighbours_Å": "4 Nb at 2.74, 1 Nb at 3.00, 4 Nb at 3.03", "off_its_site_Å": 0.37, "Bader_charge": 0.95}, "O": {"neighbours_Å": "1 Nb at 2.08, 4 Nb at 2.25", "Bader_charge": -1.39}}}, {"distance_Å": 2.15, "binding_energy_eV": {"r²SCAN": 0.209, "PBEsol": 0.221, "RPBE": 0.205}, "of_which_the_corrections_eV": {"for_images": -0.007, "to_the_densest_mesh": -0.002}, "r²SCAN": {"shared_neighbours": 4, "change_in_relaxation_volume_Å³": -0.2, "host's_largest_move_Å": 0.41, "Ti": {"neighbours_Å": "4 Nb at 2.89, 2 Nb at 2.97, 2 Nb at 3.00, 2 Nb at 3.12", "off_its_site_Å": 0.16, "Bader_charge": 1.02}, "O": {"neighbours_Å": "2 Nb at 2.06, 2 Nb at 2.24, 1 Nb at 2.26", "Bader_charge": -1.39}}}, {"distance_Å": 3.69, "binding_energy_eV": {"r²SCAN": 0.002, "PBEsol": 0.008, "RPBE": 0.003}, "of_which_the_corrections_eV": {"for_images": -0.008, "to_the_densest_mesh": 0.002}, "r²SCAN": {"shared_neighbours": 2, "change_in_relaxation_volume_Å³": 0.0, "host's_largest_move_Å": 0.4, "Ti": {"neighbours_Å": "2 Nb at 2.85, 2 Nb at 2.87, 4 Nb at 2.89", "off_its_site_Å": 0.04, "Bader_charge": 0.97}, "O": {"neighbours_Å": "1 Nb at 2.05, 1 Nb at 2.06, 2 Nb at 2.25, 2 Nb at 2.26", "Bader_charge": -1.38}}}], "greatest_binding_energy_of_these_eV": {"r²SCAN": 0.51, "PBEsol": 0.541, "RPBE": 0.478}, "the_methods'_agreement": {"the_closest_form": "attracts in r²SCAN, PBEsol and RPBE", "each_method's_lowest_form": "attracts in r²SCAN, PBEsol and RPBE", "methods_that_prefer_another_form_than_r²SCAN's_by_over_0.02_eV": "none"}, "pairing_constant": {"about": "The number of pairs over the product of the lone guests' numbers, all three counted per host atom, in a dilute solution at equilibrium. It's summed over the listed forms that bind, each by its number of orientations, and has no vibrational or magnetic entropy, so it's good only to an order of magnitude at best. It's less sure where a lone guest rattles on its site, as F does in Cu, whose 24 orientations could as well count as one. The guests may not move fast enough to reach it.", "log10_at_100_°C": {"r²SCAN": 7.2, "PBEsol": 7.6, "RPBE": 6.8}, "log10_at_400_°C": {"r²SCAN": 4.1, "PBEsol": 4.4, "RPBE": 3.9}}, "atoms_near_r²SCAN's_lowest_pair_Å": "Ti 0.00 0.00 0.00; O 0.00 1.95 0.00; Nb 0.00 4.04 0.00; Nb 1.59 2.02 -1.59; Nb -1.59 2.02 1.59; Nb 1.59 2.02 1.59; Nb -1.59 2.02 -1.59; Nb 1.68 -1.36 1.68; Nb -1.68 -1.36 -1.68; Nb 1.68 -1.36 -1.68; Nb -1.68 -1.36 1.68; Nb 0.00 -3.00 0.00; Nb 3.27 0.33 0.00; Nb 0.00 0.33 3.27; Nb 0.00 0.33 -3.27; Nb -3.27 0.33 0.00", "run_times": ["a reference's energy against its size, by r²SCAN in VASP (1 atoms): 75 s on 32 vCPUs (AMD EPYC).", "a reference's energy against its size, by PBEsol in VASP (1 atoms): 38 s on 32 vCPUs (AMD EPYC).", "a reference's energy against its size, by RPBE in VASP (1 atoms): 51 s on 32 vCPUs (AMD EPYC).", "a relaxation by r²SCAN at the quick settings, in VASP, 9 runs (108 to 109 atoms): 2,943 to 15,811 s each on 32 vCPUs (AMD EPYC, Intel Xeon).", "the strained host, for its stiffness, by r²SCAN in VASP, 6 runs (1 atoms): 277 to 505 s each on 32 vCPUs (AMD EPYC, Intel Xeon).", "tests of the perfect cell for a distortion and a moment, by r²SCAN in VASP (108 atoms): 21,090 s on 32 vCPUs (Intel Xeon).", "a single point by r²SCAN at the final settings, and on a denser mesh with its density held, in VASP, 7 runs (108 to 109 atoms): 9,811 to 29,872 s each on 32 vCPUs (AMD EPYC).", "a search with the learned potential PET-MAD, 6 runs: 36 to 71 s each on 8 vCPUs (AMD EPYC, Intel Xeon).", "a single point by PBEsol at the final settings, in VASP, 6 runs (108 to 109 atoms): 1,192 to 3,434 s each on 32 vCPUs (AMD EPYC, Intel Xeon).", "a single point by RPBE at the final settings, in VASP, 6 runs (108 to 109 atoms): 1,619 to 3,822 s each on 32 vCPUs (AMD EPYC)."]}